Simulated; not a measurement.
{"formula": "K2CrH2F8", "space_group": "P2_1/c", "property": "magnetic ordering temperature, exchange couplings and magnons", "method": {"name": "r²SCAN+U (U = 1 eV on Cr) fit to collinear orders' energies, with a classical Monte Carlo", "program": "The DFT code and UppASD 6.0.2", "known_error": "On oxides and fluorides with a U it was mostly too low, and came within a quarter of the measured ordering temperature for 7 of 9 in our first test but only 1 of 11 in a second, where it gave 0.1 to 2 times the measured one, and it was far too high for a ferromagnetic iodide."}, "notes": ["These values belong to the calculated collinear order, which may well not be the real one, and another order would have others.", "The couplings are from the energies of collinear orders, with the relaxed crystal held. 15 runs were made, in cells of up to 52 atoms. The k-meshes have 12 to 24 points.", "The Curie–Weiss temperature is much rougher than an ordering temperature, and can have the wrong sign where couplings compete.", "A coupling's neighbours are the number of such pairs that an atom of its first site has, on average.", "With the same couplings, quantum spins S would have mean-field and Curie–Weiss temperatures (S + 1)/S times as large as these classical ones.", "With a U the couplings and magnons may still be too strong. Classical spins order too low, which can hide that in the temperature.", "The remaining notes are on the crystal's structure and ground state.", "In our tests on five chlorides and bromides, the gap in r²SCAN with a U was up to 1.5 eV too narrow. We have tested no fluoride, whose gap may be several eV too narrow.", "r²SCAN+U can choose the wrong magnetic order, or give one to a crystal that really has none."], "caution": "The crystal's structure or ground state is in some doubt; see the notes after the results.", "structure": {"cell": {"a": 5.223, "b": 7.996, "c": 8.448, "beta": 92.1}, "sites": [["K", "4e", 0.4249, 0.1864, 0.7094], ["Cr", "2a", 0, 0, 0], ["H", "4e", 0.1351, 0.6684, 0.0538], ["F", "4e", 0.0916, 0.2258, 0.9632], ["F", "4e", 0.1726, 0.005, 0.1888], ["F", "4e", 0.2973, 0.6087, 0.0623], ["F", "4e", 0.2848, 0.5675, 0.4059]], "relaxed_in": "r²SCAN+U (U = 1 eV on Cr)", "starting_structure": "a calculated one from the Materials Project"}, "values": {"curie_temperature_K": 0.64, "mean_field_temperature_K": 1.3, "curie_weiss_temperature_K": 1.3, "model_keeps_the_order": true, "magnon_bandwidth_meV": 0.65, "spin_wave_stiffness_meV_Å2": 0.95, "exchange_stiffness_pJ_per_m": 0.0, "mean_spins_with_what_they_induce_μB": {"Cr": 2.0}, "chief_couplings": [{"pair": "Cr–Cr", "distance_Å": 5.22, "neighbours": 2, "J_meV": 0.14}, {"pair": "Cr–Cr", "distance_Å": 5.82, "neighbours": 4, "J_meV": 0.01}, {"pair": "Cr–Cr", "distance_Å": 7.71, "neighbours": 4, "J_meV": 0.0}, {"pair": "Cr–Cr", "distance_Å": 8.45, "neighbours": 2, "J_meV": 0.0}]}, "ground_state": {"method": "r²SCAN+U", "program": "dft", "energy_above_hull_meV_per_atom": 0, "magnetic_order": "ferromagnetic", "kind_of_order_is_decided_in_this_method": false}, "notes_on_the_results": {"notes": ["They are fitted to E = −Σ J e·e over pairs of unit vectors, so a positive J favours parallel spins. There are 5 couplings, out to 8.4 Å, which take in those of longer bonds. Of the couplings, 1 is too small to tell from none, and taken as none. The fit has no separate term for one bond within that reach. The fit misses the energies by 0.00 meV per spin, where those energies span 0.32 meV per spin.", "All of one atom's couplings add up to: Cr +0.34 meV.", "In the model this order is stable against every small turn, so no spiral, canting or other order lies lower.", "The magnons are from linear spin-wave theory without anisotropy. Their stiffness is the geometric mean of three principal values that run from 0.43 to 4.2 meV Å².", "The remaining notes are on the crystal's structure and ground state.", "The magnetic order is undecided, since the lowest states are too close to rank with confidence."]}, "run_times": {"this_property": ["r²SCAN+U single point, 14 runs (spin-polarised): from 10 s (26 atoms, 24 k-points) to 23 s (52 atoms, 16 k-points) on 16 vCPUs (AMD EPYC), summing to 4.3 min.", "r²SCAN+U single point (26 atoms, 24 k-points, spin-polarised): 24 s on 4 vCPUs (AMD EPYC).", "UppASD, classical Heisenberg Monte Carlo temperature scan with the model's ground state and spin waves (2 spins and 12 couplings per cell, supercells of some thousands of spins): 38 s on 16 vCPUs (AMD EPYC).", "Together these used 81 vCPU-minutes."]}}